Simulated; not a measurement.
{"formula": "Rb3Mn2I2Cl5", "space_group": "I4/mmm", "property": "band gap", "method": {"name": "HSE06, without phonons or spin–orbit coupling, but for the values that name the coupling", "program": "dft"}, "notes": ["Whether the gap is direct is judged in the zone of the magnetic cell, which is twice as large as the crystal's primitive cell and folds its bands.", "Excitations within a partly filled d shell can absorb light far below this gap.", "That is with the moments along c, and is only an estimate, since a magnet's band edges may be other states in the two methods.", "The remaining notes are on the crystal's structure and ground state.", "r²SCAN+U+rVV10 can choose the wrong magnetic order, or give one to a crystal that really has none."], "structure": {"cell": {"a": 5.098, "c": 27.661}, "sites": [["Rb", "2a", 0, 0, 0], ["Rb", "4e", 0, 0, 0.1706], ["Mn", "4e", 0, 0, 0.4083], ["I", "4e", 0, 0, 0.3043], ["Cl", "2b", 0, 0, 0.5], ["Cl", "8g", 0, 0.5, 0.0881]], "relaxed_in": "r²SCAN+U+rVV10 (U = 1.7 eV on Mn)", "starting_structure": "a calculated one from the Alexandria database"}, "values": {"band_gap_eV": 4.79, "gap_type": "indirect", "least_direct_gap_eV": 4.85, "band_gap_with_spin_orbit_eV": 4.57, "sizes_of_the_largest_moments_within_atomic_spheres_μB": {"Mn": 4.48}}, "ground_state": {"method": "r²SCAN+U+rVV10", "program": "dft", "energy_above_hull_meV_per_atom": 0, "band_gap_eV": 4.17, "band_gap_with_spin_orbit_eV": 3.95, "magnetic_order": "antiferromagnetic"}, "notes_on_the_results": {"notes": ["The gap with spin–orbit coupling is HSE06's, less the 0.22 eV that the coupling takes from the gap in r²SCAN+U+rVV10 on this structure."], "on_the_method": {"known_error": "We have no test on such salts of divalent manganese, and in our tests on ten ionic halides without moments, to which it gave 4 to 6 eV, HSE06 was 1.1 to 2.6 eV narrower than the measured band gap."}}, "run_times": {"this_property": ["HSE06 single point with band energies (24 atoms, 15 k-points, bands at 8 k-points, spin-polarised): 65 s on 32 vCPUs (Intel Xeon)."]}}